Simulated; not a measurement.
{"formula": "SrGe2", "space_group": "Pnma", "property": "dielectric response", "method": {"name": "r²SCAN perturbation theory, at 0 K", "program": "dft", "known_error": "In our tests against measurements, in r²SCAN, electronic permittivities of main-group and closed-shell compounds were typically 4% too high (65 crystals), and static ones from 20 to 40 were 16% off (20, mostly measured at room temperature)."}, "notes": ["In our tests on crystals that have gaps under 1.5 eV and no Pb or Bi, the electronic permittivity was up to 40% off.", "The indices and the reflectance, at normal incidence, hold well below the gap and above the vibrations, and the polarisability is by Clausius and Mossotti's relation. A single permittivity is a mean over directions, and the single index and the reflectance follow from the mean electronic permittivity. The principal indices are listed lowest first, and the birefringence is their spread.", "Tensors have x along a and y in the plane of a and b, and a Born tensor is that of the atom at its site's listed position, with a row for each direction of the field. An element's sites are numbered in the structure's order.", "The listed frequencies are harmonic, at Γ and transverse, with each degenerate set given once. Stability away from Γ wasn't calculated.", "The remaining notes are on the crystal's structure and ground state.", "A real form can lie above another if it is made at high pressure or temperature. DFT can also misrank two forms, as r²SCAN puts rutile above anatase, and hcp Co above bcc."], "caution": "Some of these results are doubtful; see the notes after them.", "values": {"static_permittivity": 20.6, "electronic_permittivity": 13.2, "ionic_permittivity": 7.38, "refractive_index": 3.64, "principal_refractive_indices": [3.567, 3.67, 3.673], "birefringence": 0.106, "reflectance_below_the_gap": 0.323, "electronic_polarisability_Å3_per_formula_unit": 15.6, "static_permittivity_tensor": [[21.8, 0, 0], [0, 19.5, 0], [0, 0, 20.5]], "electronic_permittivity_tensor": [[13.5, 0, 0], [0, 12.7, 0], [0, 0, 13.5]], "born_charges_e": [{"site": "Sr1", "mean": 2.88, "tensor": [[2.26, 0, 0.16], [0, 3.21, 0], [0.21, 0, 3.15]]}, {"site": "Sr2", "mean": 2.54, "tensor": [[3.16, 0, 0.41], [0, 2.21, 0], [-0.02, 0, 2.26]]}, {"site": "Ge1", "mean": -1.78, "tensor": [[-1.67, 0, -0.27], [0, -1.2, 0], [-0.7, 0, -2.48]]}, {"site": "Ge2", "mean": -0.84, "tensor": [[-1.43, 0, 0.51], [0, -0.73, 0], [0.27, 0, -0.37]]}, {"site": "Ge3", "mean": -1.4, "tensor": [[-1.16, -0.43, 0.11], [0.06, -1.75, 0.39], [0.09, 0.37, -1.28]]}], "infrared_active_frequencies_cm-1": [54, 63, 67, 74, 78, 81, 86, 93, 98, 102, 103, 103, 113, 120, 122, 124, 161, 165, 172, 202, 205, 209, 220, 221, 288, 288], "permittivity_that_each_adds": [0.0, 0.02, 0.04, 0.03, 0.9, 0.08, 0.2, 0.04, 0.0, 1.07, 0.0, 0.67, 2.16, 0.6, 0.86, 0.51, 0.05, 0.0, 0.0, 0.08, 0.0, 0.03, 0.0, 0.0, 0.0, 0.0], "other_optical_frequencies_cm-1": [49, 49, 55, 55, 61, 63, 64, 65, 69, 70, 72, 73, 74, 74, 78, 81, 90, 91, 93, 93, 95, 97, 102, 107, 114, 115, 120, 123, 124, 164, 166, 169, 172, 175, 204, 205, 210, 211, 213, 220, 221, 285, 290], "highest_polar_longitudinal_frequency_cm-1": 289}, "structure": {"cell": {"a": 8.783, "b": 6.586, "c": 11.247}, "sites": [["Sr", "4c", 0.0139, 0.25, 0.1964], ["Sr", "4c", 0.3489, 0.25, 0.9063], ["Ge", "4c", 0.199, 0.25, 0.4538], ["Ge", "4c", 0.436, 0.25, 0.5892], ["Ge", "8d", 0.1966, 0.0573, 0.6485]], "relaxed_in": "r²SCAN", "starting_structure": "a calculated one from the Materials Project"}, "ground_state": {"method": "r²SCAN", "program": "dft", "energy_above_hull_meV_per_atom": 16, "magnetic_order": "none"}, "notes_on_the_results": {"notes": ["The k-mesh may be coarse for the vibrations. It wasn't refined further, since a small error in their forces would change the static permittivity by under 4%.", "The least direct gap is only 0.86 eV in r²SCAN, whose gaps are usually too narrow, so the electronic permittivity and the figures that grow with it may be too large. In our tests r²SCAN's ε∞ was 7% above measurement in GaAs, but 29% in Cu₂O, whose band edge has d states.", "Of the 7.38 that the ions add to the mean permittivity, 2.16 comes from the vibration at 113 cm⁻¹ (kinetic energy 61% Sr and 39% Ge), 1.07 from that at 102 cm⁻¹ (60% Sr and 40% Ge) and 0.90 from that at 78 cm⁻¹ (75% Sr and 25% Ge). The polar vibrations' mean frequency, weighted by what each adds and taken over inverse squares, is 104 cm⁻¹.", "The lowest optical vibration's kinetic energy is 58% Ge and 42% Sr, and the highest one's 99% Ge.", "The structure's symmetry forbids piezoelectricity.", "The remaining notes are on the crystal's structure and ground state.", "The crystal lies 16 meV per atom above another structure of this formula, a measured one (COD 7221212) in space group P-3m1.", "At its size, the gap in r²SCAN is typically 20 to 40% too narrow, by our tests, and can be under half the real one."]}, "run_times": {"this_property": ["r²SCAN DFPT Γ-point phonons, permittivity and Born charges with their ground state (24 atoms, 54 k-points, 128-point k-mesh for the density and further k-points of its own for the field's response): 22 s on one H100 GPU."]}}